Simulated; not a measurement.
{"formula": "Sc6RuSb2", "space_group": "P-62m", "property": "relaxed structure and formation energy", "method": {"name": "r²SCAN", "program": "dft", "known_error": "On compounds other than oxides and halides in our tests, it missed measured formation enthalpies by 0.06 eV per atom and volumes by 1.6% on average. Its competing phases and elements may have used any of our builds. Put on one zero, their energies agreed within 0.13 meV per atom in nine of ten, but about one magnetic run in fifty ended in another state."}, "notes": ["A learned potential took the relaxation's first steps, and DFT finished it. No distortion of lower symmetry was looked for, except any that an order of spins or orbitals brings, so the crystal may be unstable against one.", "The values with spin–orbit coupling rest on a further run, with no atom moved and the spins started along c. All the others leave it out.", "The hull is built from a list of measured and predicted phases of these elements, in the same method. Most of those were relaxed by a learned potential and then loosely by DFT, which in a few left the potential's cell as it was.", "In our tests the cohesive energies of 22 transition metals missed by 0.4 eV per atom on average, and a compound carries its elements' errors in proportion.", "The states at the Fermi level are averaged over about 0.1 eV.", "A label such as Sc1 counts that element's sites, in the structure's order.", "The formation energy is relative to hcp Sc (ferromagnetic in r²SCAN, unlike the real metal; the moments lower that metal by about 40 meV per Sc atom), hcp Ru and rhombohedral Sb.", "Our list of phases has no other structure of this formula, so none was compared."], "caution": "Some of these results are doubtful; see the notes after them.", "structure": {"cell": {"a": 7.653, "c": 3.955}, "sites": [["Sc", "3f", 0.3926, 0, 0], ["Sc", "3g", 0.7641, 0, 0.5], ["Ru", "1a", 0, 0, 0], ["Sb", "2d", "1/3", "2/3", 0.5]], "relaxed_in": "r²SCAN", "before_relaxation": {"source": "a calculated one from the Open Quantum Materials Database", "space_group": "P-62m", "cell": {"a": 7.642, "c": 3.928}, "sites": [["Sc", "3f", 0.3927, 0, 0], ["Sc", "3g", 0.7629, 0, 0.5], ["Ru", "1a", 0, 0, 0], ["Sb", "2d", "1/3", "2/3", 0.5]]}}, "values": {"formation_energy_eV_per_atom": -0.756, "energy_above_hull_meV_per_atom": 12, "cohesive_energy_eV_per_atom": 4.71, "band_gap_eV": 0.0, "states_at_fermi_level_per_eV_per_atom": 0.79, "unenhanced_sommerfeld_coefficient_mJ_per_K2_per_mol_of_atoms": 1.85, "density_g_per_cm3": 5.09, "volume_Å3_per_atom": 22.29, "magnetic_order": "ferrimagnetic", "kind_of_order_is_decided_in_this_method": false, "net_moment_μB_per_formula_unit": 0.59, "formation_energy_with_spin_orbit_eV_per_atom": -0.755, "band_gap_with_spin_orbit_eV": 0.0, "states_at_fermi_level_with_spin_orbit_per_eV_per_atom": 0.79, "dimensions_of_bonding": 3, "is_polar": false, "nearest_neighbours_Å": {"Sc–Ru": 2.68, "Sc–Sb": 2.99}, "neighbours": {"Sc1": "1 Ru at 3.00 Å, 4 Sb at 3.08 Å and 6 Sc (4 at 3.28 and 2 at 3.46 Å)", "Sc2": "2 Ru at 2.68 Å (95° apart), 2 Sb at 2.99 Å and 8 Sc (2 at 3.13, 4 at 3.28 and 2 at 3.46 Å)", "Ru": "9 Sc (6 at 2.68 and 3 at 3.00 Å) [tricapped trigonal prism]", "Sb": "9 Sc (3 at 2.99 and 6 at 3.08 Å)"}, "shortest_distances_of_other_pairs_Å": {"Ru–Ru": 3.95, "Sb–Sb": 3.95}, "lowest_mixture_of_other_formulas": [{"formula": "Sc2Sb", "space_group": "P4/nmm", "share_of_atoms": 0.667, "formation_energy_eV_per_atom": -0.899, "structure_is_from": "the Materials Project"}, {"formula": "Sc2Ru", "space_group": "I4/mmm", "share_of_atoms": 0.333, "formation_energy_eV_per_atom": -0.506, "structure_is_from": "OQMD"}], "energy_above_that_mixture_meV_per_atom": 12}, "notes_on_the_results": {"notes": ["The relaxed crystal is itself among the listed phases, one built by analogy with a form of Sc₆FeSb₂.", "The magnetic order is undecided, since the lowest states are too close to rank with confidence. DFT often gives a metal weak moments that the real one lacks, so this one's may not be real."]}, "run_times": {"relaxation_and_ground_state": ["The learned potential PET-MAD, first guess at the structure, which DFT may not use (9 atoms): 17 s on 4 vCPUs (AMD EPYC).", "r²SCAN single point, 14 runs (9 atoms): from 13 s (250 k-points, light settings) to 1.9 min (250 k-points, spin-polarised, light settings) on 4 vCPUs (AMD EPYC), summing to 12 min.", "r²SCAN single point, 9 runs (spin-polarised): from 21 s (18 atoms, 5×5×5 k-mesh, light settings) to 2.3 min (18 atoms, 180 k-points, light settings) on 16 vCPUs (AMD EPYC), summing to 10 min.", "r²SCAN relaxation (9 atoms, 250 k-points, 5 steps): 30 s on 4 vCPUs (AMD EPYC).", "r²SCAN single point with band energies (9 atoms, 624 k-points, bands at 259 k-points, spin-polarised): 91 s on 16 vCPUs (AMD EPYC).", "r²SCAN single point with density of states (9 atoms, 128 k-points, 1,024-point k-mesh for the density of states, spin-polarised): 30 s on 16 vCPUs (AMD EPYC).", "r²SCAN+SOC single point with density of states (9 atoms, 128 k-points, 1,024-point k-mesh for the density of states): 3.0 min on 16 vCPUs (AMD EPYC).", "Together these used 4.9 vCPU-hours."]}}